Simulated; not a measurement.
{"formula": "MgCrO(PO4)", "space_group": "C2/c", "property": "electronic permittivity and Born charges", "method": {"name": "HSE06 perturbation theory, with the ions held, on the structure from r²SCAN+U (U = 1 eV on Cr), in its magnetic order", "program": "dft", "known_error": "In our tests of HSE06 on 15 magnetic insulators, beside four in which it gave no value or didn't finish, the electronic permittivity was typically 6% from the measured one, and no crystal's mean error was much over 10%, except in two compounds of Eu, whose values were 20 and 51% too high."}, "notes": ["The indices and the reflectance, at normal incidence, hold well below the gap and above the vibrations, and the polarisability is by Clausius and Mossotti's relation. A single permittivity is a mean over directions, and the single index and the reflectance follow from the mean electronic permittivity. The principal indices are listed lowest first, and the birefringence is their spread.", "Tensors have x along a and y in the plane of a and b, and a Born tensor is that of the atom at its site's listed position, with a row for each direction of the field. An element's sites are numbered in the structure's order.", "The remaining notes are on the crystal's structure and ground state.", "In our tests on oxides, the gap in r²SCAN with a U missed measured ones by 0.5 eV on average, and was about as often too wide as too narrow.", "r²SCAN+U can choose the wrong magnetic order, or give one to a crystal that really has none."], "caution": "Some of these results are doubtful; see the notes after them.", "structure": {"cell": {"a": 7.168, "b": 8.06, "c": 6.961, "beta": 117.42}, "sites": [["Mg", "4e", 0, 0.3148, 0.25], ["Cr", "4a", 0, 0, 0], ["P", "4e", 0, 0.6454, 0.25], ["O", "4e", 0, 0.0828, 0.25], ["O", "8f", 0.0284, 0.248, 0.5817], ["O", "8f", 0.183, 0.4799, 0.8602]], "relaxed_in": "r²SCAN+U (U = 1 eV on Cr)", "starting_structure": "a calculated one from the Alexandria database"}, "values": {"electronic_permittivity": 3.18, "refractive_index": 1.78, "principal_refractive_indices": [1.724, 1.75, 1.875], "birefringence": 0.151, "reflectance_below_the_gap": 0.079, "electronic_polarisability_Å3_per_formula_unit": 8.97, "electronic_permittivity_tensor": [[3.08, 0, -0.22], [0, 3.06, 0], [-0.22, 0, 3.4]], "born_charges_e": [{"site": "Mg", "mean": 2.15, "tensor": [[1.95, 0, -0.14], [0, 2.35, 0], [-0.16, 0, 2.14]]}, {"site": "Cr", "mean": 3.57, "tensor": [[3.44, -0.04, -0.56], [0.3, 3.05, 0.3], [-0.47, 0.56, 4.22]]}, {"site": "P", "mean": 3.77, "tensor": [[3.66, 0, 0.08], [0, 4.02, 0], [-0.14, 0, 3.64]]}, {"site": "O1", "mean": -2.23, "tensor": [[-1.75, 0, 1.16], [0, -1.55, 0], [1.16, 0, -3.39]]}, {"site": "O2", "mean": -1.8, "tensor": [[-1.39, 0.36, 0.46], [0.4, -2.15, -0.67], [0.48, -0.64, -1.87]]}, {"site": "O3", "mean": -1.83, "tensor": [[-2.26, -0.58, -0.73], [-0.47, -1.79, -0.29], [-0.67, -0.38, -1.44]]}]}, "ground_state": {"method": "r²SCAN+U", "program": "dft", "energy_above_hull_meV_per_atom": 104, "magnetic_order": "antiferromagnetic"}, "notes_on_the_results": {"notes": ["The structure's stability wasn't tested in HSE06. In r²SCAN+U a vibration at Γ is imaginary, at 89i cm⁻¹."]}, "run_times": {"this_property": ["HSE06 single point (32 atoms, 16 k-points, spin-polarised): 40 s on 16 vCPUs (Intel Xeon).", "HSE06 DFPT permittivity and Born charges with their ground state (32 atoms, 16 k-points, further k-points of its own for the field's response, spin-polarised): 9.3 min on 32 vCPUs (Intel Xeon).", "Together these used 5.1 vCPU-hours."]}}